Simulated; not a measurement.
{"formula": "Ni2Si(P2O7)2", "space_group": "C2/c", "property": "electric field gradients and quadrupole couplings", "method": {"name": "r²SCAN+U (U = 2.4 eV on Ni)", "program": "our DFT code", "known_error": "In our tests on 74 crystals, none a known magnet or with a U, 83 quadrupole couplings lay typically 10% from the measured ones, but small ones can be far off, and in four salts with nearly degenerate d orbitals Fe's Mössbauer splittings were mostly 1.6 to 3 times too large."}, "notes": ["The gradients are for atoms at rest. Vzz is the tensor's principal value of largest size. A coupling is the size of eQVzz/h, for the isotope's tabulated quadrupole moment Q (Stone, IAEA, INDC(NDS)-0833, 2021). A site's number counts its element's sites in the structure's order.", "The gradient at Ni is less sure than the known error says. In our repeats of gradients over 0.3 × 10²¹ V/m² that passed our other checks, our DFT code's and VASP's sizes differed by over a quarter at 17 of 48 sites of Ni and 12 of 44 of Ir, against 4% of all others.", "The gradients are those of the magnetic state, whose order, uneven filling of the orbitals or slight distortion can give a site a gradient or an asymmetry that the structure's symmetry forbids. Where it makes a site's atoms differ, the largest is given. An NQR line leaves out the hyperfine field of that order, which would split it.", "The remaining notes are on the crystal's structure and ground state.", "In our tests on oxides of divalent Mn or Ni, the gap in r²SCAN with a U was mostly too narrow, by up to 1.8 eV.", "r²SCAN+U can choose the wrong magnetic order, or give one to a crystal that really has none."], "structure": {"cell": {"a": 16.93, "b": 4.91, "c": 12.22, "beta": 103.63}, "sites": [["Ni", "8f", 0.2476, 0.1498, 0.129], ["Si", "4e", 0, 0.8385, 0.25], ["P", "8f", 0.1267, 0.3683, 0.6365], ["P", "8f", 0.1365, 0.1663, 0.4158], ["O", "8f", 0.0456, 0.353, 0.6776], ["O", "8f", 0.0642, 0.0299, 0.3318], ["O", "8f", 0.0955, 0.2172, 0.5186], ["O", "8f", 0.1442, 0.3404, 0.1201], ["O", "8f", 0.1544, 0.4305, 0.3678], ["O", "8f", 0.1946, 0.1968, 0.7073], ["O", "8f", 0.2056, 0.0318, 0.9553]], "relaxed_in": "r²SCAN+U (U = 2.4 eV on Ni)", "starting_structure": "a measured one from the Crystallography Open Database"}, "values": {"sites": {"Ni": {"Vzz_1e21_V_per_m2": -8.11, "asymmetry": 0.2, "isotope": "61Ni", "quadrupole_coupling_size_MHz": 31.8, "highest_NQR_line_MHz": 16.0}, "Si": {"Vzz_1e21_V_per_m2": -1.42, "asymmetry": 0.43}, "P1": {"Vzz_1e21_V_per_m2": -6.03, "asymmetry": 0.66}, "P2": {"Vzz_1e21_V_per_m2": -6.16, "asymmetry": 0.55}, "O1": {"Vzz_1e21_V_per_m2": 12.3, "asymmetry": 0.29, "Vzz_axis": "at 13° to its shortest bond (to P)", "isotope": "17O", "quadrupole_coupling_size_MHz": 7.62, "highest_NQR_line_MHz": 2.25}, "O2": {"Vzz_1e21_V_per_m2": 13.3, "asymmetry": 0.05, "Vzz_axis": "along its bonds to P and Si", "isotope": "17O", "quadrupole_coupling_size_MHz": 8.25, "highest_NQR_line_MHz": 2.47}, "O3": {"Vzz_1e21_V_per_m2": 13.3, "asymmetry": 0.52, "Vzz_axis": "at 24° to its shortest bond (to P)", "isotope": "17O", "quadrupole_coupling_size_MHz": 8.22, "highest_NQR_line_MHz": 2.36}, "O4": {"Vzz_1e21_V_per_m2": 9.09, "asymmetry": 0.27, "Vzz_axis": "towards a neighbouring P", "isotope": "17O", "quadrupole_coupling_size_MHz": 5.63, "highest_NQR_line_MHz": 1.66}, "O5": {"Vzz_1e21_V_per_m2": 9.54, "asymmetry": 0.16, "Vzz_axis": "towards a neighbouring P", "isotope": "17O", "quadrupole_coupling_size_MHz": 5.91, "highest_NQR_line_MHz": 1.76}, "O6": {"Vzz_1e21_V_per_m2": 8.55, "asymmetry": 0.77, "Vzz_axis": "towards a neighbouring P", "isotope": "17O", "quadrupole_coupling_size_MHz": 5.3, "highest_NQR_line_MHz": 1.46}, "O7": {"Vzz_1e21_V_per_m2": 8.89, "asymmetry": 0.75, "Vzz_axis": "towards a neighbouring P", "isotope": "17O", "quadrupole_coupling_size_MHz": 5.5, "highest_NQR_line_MHz": 1.52}}}, "ground_state": {"method": "r²SCAN+U", "program": "our DFT code", "energy_above_hull_meV_per_atom": 0, "magnetic_order": "antiferromagnetic"}, "notes_on_the_results": {"notes": ["By Löwdin's projections, O1's p orbital along the axis of Vzz holds 1.53 electrons, and the two across it 1.82 each on average; O2's p orbital along the axis of Vzz holds 1.54 electrons, and the two across it 1.83 each on average; O3's p orbital along the axis of Vzz holds 1.48 electrons, and the two across it 1.81 each on average. These counts move charge from anions to cations, so they compare only between sites with like neighbours, and to about 0.03 electron. In our tests such counts followed large changes of a gradient, but not always those of about 10%."]}, "run_times": {"this_property": ["Our DFT code, r²SCAN+U single point with electric field gradients (42 atoms, 96 k-points, spin-polarised): 97 s on 16 vCPUs (AMD EPYC).", "Our DFT code, r²SCAN+U single point (42 atoms, 96 k-points, spin-polarised): 2.5 min on 16 vCPUs (AMD EPYC).", "Together these used 67 vCPU-minutes."]}}